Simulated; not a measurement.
{"formula": "Sc5Co2PdIn2", "space_group": "P4/mbm", "property": "a calculation that gave no result", "of": {"calculation": "a calculation of field gradients", "settings": {"element": "In", "spin_orbit": false}}, "method": {"name": "a calculation of field gradients, for the crystal as relaxed in r²SCAN", "program": "dft"}, "notes": ["The remaining notes are on the crystal's structure and ground state.", "r²SCAN puts the magnetic metals Cr, Fe and Co too low in energy beside many of their compounds, so one that has been made can seem unstable, most of all where that element is among its competing phases.", "r²SCAN can give a metal moments that are too large, or that the real one lacks, and can choose the wrong order."], "caution": "The crystal's structure or ground state is in some doubt; see the notes after the results.", "structure": {"cell": {"a": 10.863, "c": 3.247}, "sites": [["Sc", "2c", 0, 0.5, 0.5], ["Sc", "8j", 0.071, 0.2027, 0.5], ["Co", "4g", 0.3676, 0.8676, 0], ["Pd", "2a", 0, 0, 0], ["In", "4g", 0.1738, 0.6738, 0]], "relaxed_in": "r²SCAN", "starting_structure": "a calculated one from the Alexandria database"}, "ground_state": {"method": "r²SCAN", "program": "dft", "energy_above_hull_meV_per_atom": 114, "magnetic_order": "antiferromagnetic", "kind_of_order_is_decided_in_this_method": false}, "notes_on_the_results": {"notes": ["The electrons settled in another state when they were calculated again.", "The remaining notes are on the crystal's structure and ground state.", "The magnetic order is undecided, since the lowest states are too close to rank with confidence."]}, "run_times": {"this_calculation": ["r²SCAN single point with electric field gradients, 3 runs (20 atoms, 500 k-points, spin-polarised): 6.5 to 8.7 min each on 16 vCPUs (Intel Xeon), summing to 24 min."]}}